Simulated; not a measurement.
{"formula": "MgO2", "space_group": "Pa-3", "property": "orbital make-up of the electronic states", "method": {"name": "r²SCAN, with Löwdin's projections of the states", "program": "our DFT code", "known_error": "In our tests on 61 crystals, our DFT code and VASP agreed within 0.05 eV on a centre and 1 point on a share nine times in ten, but another choice of orbitals often changes a share by 10 to 60% of itself, and typically moves a centre by 0.1 eV, or by 0.3 for an early metal's d and 0.7 for a metal's p."}, "notes": ["Our DFT code projects the states on free atoms' orbitals, made orthogonal by Löwdin's method, and our own script averages over energy, so counts and shares are approximate.", "A shell's centre is the mean energy of the middle 80% of its filled states, over all its element's atoms, and its marks are the means around their 10% and 90% points. Its count includes its share of the bonds, so a formally empty shell has one too.", "What a shell has below the lowest energy that is counted, as in the 2s bands of N, O and F, is left out, so its count can be short.", "Energies are from the valence-band top, and states are counted down to −12 eV. A shell may have gaps between its marks, so its centre is a mean and needn't be a level. Weight in a distant band can pull a mark far out, and the centre too.", "The shares of the highest filled and the lowest empty state are means over any states that are degenerate with them. Those within 0.3 eV can differ, since a flatter band nearby can outweigh that state.", "The rest of the states lies in shells that aren't named, such as most elements' outer s, or in no orbital, as between the atoms. Most metals' empty p shells aren't projected on, so their neighbours' counts and shares take in part of that weight.", "The remaining notes are on the crystal's structure and ground state.", "The gap in r²SCAN is typically 20 to 30% too narrow, by our tests."], "values": {"filled_shells": {"O 2p": {"electrons_per_atom": 4.7, "centre_eV": -3.07, "lower_mark_eV": -6.0, "upper_mark_eV": -0.4}}, "shares_within_0.3_eV_of_the_valence_band_top_percent": {"O 2p": 98, "the rest": 2}, "shares_within_0.3_eV_of_the_conduction_band_bottom_percent": {"O 2p": 74, "the rest": 26}, "shares_of_the_highest_filled_state_percent": {"O 2p": 99, "the rest": 1}, "shares_of_the_lowest_empty_state_percent": {"O 2p": 71, "the rest": 29}}, "structure": {"cell": {"a": 4.834}, "sites": [["Mg", "4a", 0, 0, 0], ["O", "8c", 0.4112, 0.4112, 0.4112]], "relaxed_in": "r²SCAN", "starting_structure": "a calculated one from the Materials Project"}, "ground_state": {"method": "r²SCAN", "program": "our DFT code", "energy_above_hull_meV_per_atom": 121, "magnetic_order": "none"}, "run_times": {"this_property": ["Our DFT code, r²SCAN single point with density of states (12 atoms, 5×5×5 k-mesh, 12×12×12 k-mesh for the density of states): 4 s on 16 vCPUs (Intel Xeon)."]}}